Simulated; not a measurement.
{"formula": "Ca2Au3P", "space_group": "Pmm2", "property": "electric field gradients and quadrupole couplings", "method": {"name": "r²SCAN", "program": "dft", "known_error": "These runs use's own PAW data, which differ from the ground state's."}, "notes": ["The gradients are for atoms at rest. Vzz is the tensor's principal value of largest size. A coupling is the size of eQVzz/h, for the isotope's tabulated quadrupole moment Q (Stone, IAEA, INDC(NDS)-0833, 2021). A site's number counts its element's sites in the structure's order.", "Spin–orbit coupling is left out, which can move the gradients at and beside Au. In our tests it moved some heavy elements' by next to nothing, and Bi's in Bi₂Se₃ by over half."], "caution": "Some of these results are doubtful; see the notes after them.", "structure": {"cell": {"a": 3.925, "b": 4.341, "c": 7.792}, "sites": [["Ca", "1a", 0, 0, 0], ["Ca", "1b", 0, 0.5, 0.4871], ["Au", "1c", 0.5, 0, 0.3043], ["Au", "1c", 0.5, 0, 0.6531], ["Au", "1d", 0.5, 0.5, 0.8596], ["P", "1d", 0.5, 0.5, 0.1726]], "relaxed_in": "r²SCAN", "starting_structure": "a calculated one from the Alexandria database"}, "values": {"sites": {"Ca1": {"Vzz_1e21_V_per_m2": -0.77, "asymmetry": 0.19, "isotope": "43Ca", "quadrupole_coupling_size_MHz": 0.759, "highest_NQR_line_MHz": 0.162}, "Ca2": {"Vzz_1e21_V_per_m2": -0.82, "asymmetry": 0.21, "isotope": "43Ca", "quadrupole_coupling_size_MHz": 0.811, "highest_NQR_line_MHz": 0.173}, "Au1": {"Vzz_1e21_V_per_m2": 41.4, "asymmetry": 0.61, "Vzz_axis": "along a", "isotope": "197Au", "quadrupole_coupling_size_MHz": 548, "highest_NQR_line_MHz": 290}, "Au2": {"Vzz_1e21_V_per_m2": 34.6, "asymmetry": 0.23, "Vzz_axis": "along a", "isotope": "197Au", "quadrupole_coupling_size_MHz": 457, "highest_NQR_line_MHz": 231}, "Au3": {"Vzz_1e21_V_per_m2": 31.7, "asymmetry": 0.92, "Vzz_axis": "along a", "isotope": "197Au", "quadrupole_coupling_size_MHz": 419, "highest_NQR_line_MHz": 237}, "P": {"Vzz_1e21_V_per_m2": -7.45, "asymmetry": 0.25}}}, "ground_state": {"method": "r²SCAN", "program": "dft", "energy_above_hull_meV_per_atom": 65, "magnetic_order": "none"}, "notes_on_the_results": {"notes": ["By Löwdin's projections in the DFT code, Au1's d orbitals hold 9.62 electrons, and dxy + dx²−y² − (dxz + dyz)/2 − dz² is −0.08, with z along the axis of Vzz; Au2's d orbitals hold 9.74 electrons, and dxy + dx²−y² − (dxz + dyz)/2 − dz² is −0.02, with z along the axis of Vzz; Au3's d orbitals hold 9.68 electrons, and dxy + dx²−y² − (dxz + dyz)/2 − dz² is −0.06, with z along the axis of Vzz. These counts move charge from anions to cations, so they compare only between sites with like neighbours, and to about 0.03 electron. A positive imbalance makes Vzz more positive, but uneven p orbitals, which aren't counted, often outweigh it.", "The gradient at Au1, Au2 and Au3 is less sure than the known error says. Those of linear gold(I) were 11 to 38% too small, and those of square-planar gold(III) up to 1.9 mm/s off, most of all where the measured one is near zero.", "At Ca1, Ca2 and P, a coarser mesh of k-points may change the gradient by up to a quarter, or by 0.04 × 10²¹ V/m² where it is small.", "Where the asymmetry is near 1, Vzz's sign and axis say little."]}, "run_times": {"this_property": ["r²SCAN single point with electric field gradients (6 atoms, 2,940 k-points): 5.9 min on 4 vCPUs (Intel Xeon).", "r²SCAN single point with electric field gradients on a coarser k-mesh as a check (6 atoms, 1,452 k-points): 28 s on 4 vCPUs (Intel Xeon).", "r²SCAN single point (6 atoms, 700 k-points): 41 s on 4 vCPUs (AMD EPYC).", "Together these used 28 vCPU-minutes."]}}